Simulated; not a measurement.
{"molecule": "LaCl2(NHtBu)", "what": "How (tert-butylamido)dichlorolanthanum ionises, takes up an electron and breaks into ions, in the gas", "formula": "C4H10Cl2LaN", "ligands": {"NHtBu": "tert-butylamido"}, "about": "Each species is calculated as one molecule in vacuum, in its lowest form found. Molecules are chosen to fill series, and some have never been made.", "note": "LaCl2(NHtBu) has 1 further La–C contact at a bonding distance (3.23 Å).", "series": ["The ions of MCl2(NHtBu), in the gas", "The ions of LaCl2X, in the gas", "Ions by the loss of Cl from MCl2(NHtBu), in the gas", "Ions by the loss of Cl from LaCl2X, in the gas", "Ions by the loss of NHtBu from MCl2(NHtBu), in the gas", "Ions by the loss of X from LaCl2X, in the gas"], "method": {"program": "PySCF 2.15.1, with density fitting. Our own code converges most of its orbitals, by direct minimisation, moves the atoms, and does some of its sums in a faster order.", "structures": "Relaxed in ωB97X-D3(BJ) and def2-TZVP (def2-SVP on C and H past 12 atoms), with core potentials beyond Kr, and with diffuse s and p functions for an anion. Differences of its forces gave the harmonic vibrations. Hirshfeld's charges and spins rest on spherical, spin-restricted Hartree–Fock atoms in their ground configurations, with fractional fillings.", "search": "A neutral's shapes, conformers and spins were searched with the learned potential OrbMol-v2, and then with DFT. Each ion was relaxed in its likely spins, first in def2-SVP, from the neutral's structure, from forms that the potential proposed and, with up to 8 atoms, from stretched and bent ones. It's the lowest form that any start reached, even if its bonds changed. Other isomers weren't searched for, and may lie lower. For LaCl(NHtBu), a low form with other bonds that the search had passed over was then tried in ωB97M-V. Whatever its spin, such a further form is given only if, with the shared terms, it's over 0.05 eV below the first in ωB97M-V, and below it in another functional too.", "energies": "Differences of single points on those structures, with all electrons and scalar relativity (X2C), in x2c-TZVPPall with diffuse s, p and d functions (on H, x2c-TZVPall with a diffuse s). Each electronic state is the lowest found in ωB97X-D3(BJ), and the other methods start from it. Open shells are unrestricted, and so is a singlet where that was found to lower it. The main method is ωB97M-V, whose VV10 term is added after convergence, and B2GP-PLYP is a double hybrid. Each species has the spin that is lowest in ωB97M-V, unless all three other functionals put another lower. PBE0, and r²SCAN more so, tend to spread a hole or an extra electron too widely, which makes such ions too stable. An anion counts only if it holds its electron, in ωB97M-V and at its own structure, since the energy of one that doesn't depends on the basis.", "CCSD(T)": "On BHandHLYP's determinant of the same state, in x2c-QZVPPall with diffuse s to f functions (on H, x2c-TZVPPall with diffuse s and p). The empty orbitals are cut to the natural ones with fillings over about 10⁻⁴, and MP2 adds the rest. The valence is correlated, with the outer core of groups 1 to 12 and the filled d shell of groups 13 and 14. It isn't extrapolated to a complete basis.", "shared_terms": "Every method's value includes the same spin–orbit shift, from two-component X2C with Boettger's screening, in a split-valence basis, with 30% exact and 70% non-collinear Slater exchange, whose spin part is scaled where a transition metal's spin would otherwise change. In tests that scaling itself lowered a state by up to 0.14 eV (2% of an ionisation energy), and which states had it isn't recorded. The shift can also miss much of a degenerate level's lowering, which matters most in small radicals of heavy metals. Adiabatic values and thresholds are for 0 K, with the same unscaled zero-point energies. Vertical ones have none. An affinity is positive where the anion lies below the neutral.", "neutrals_whose_search_was_refined_in_PBE0-D3(BJ)_in_dft": ["LaCl2(NHtBu)", "LaCl2", "NHtBu"]}, "checks_against_measurements": ["On 24 measured vertical ionisation energies of transition metals' compounds (d⁰ and d¹⁰ halides and oxides, metallocenes and two carbonyls), ωB97M-V is off by a mean of 0.22 eV (2.3%), which passes the limit of 5% that was set beforehand, as do its trends. It had no case like this one, so this counts as unchecked.", "On 23 measured adiabatic ionisation energies of transition metals' compounds (small oxides, carbonyls, Cp compounds and three monofluorides), ωB97M-V is off by a mean of 0.22 eV (2.9%), which passes the limit of 5% that was set beforehand, as do its trends. It had no case like this one, so this counts as unchecked.", "On 36 measured adiabatic electron affinities of transition metals' compounds (mostly oxides and carbonyls, with only two halides), ωB97M-V is off by a mean of 0.20 eV (9.8%), which passes the limit of 12% that was set beforehand, as do its trends. It had no case like this one, so this counts as unchecked.", "On 14 measured vertical detachment energies (two thirds of them of metal halides' closed-shell anions), ωB97M-V is off by a mean of 0.13 eV (2.7%), but that is too few to judge. It gave no value for 1 more. Its mean signed error is -2.0%, and its largest is 0.22 eV. Its differences between related molecules are 17% off, and 5 of the 5 that are clearly not zero have the right sign. The other methods' mean errors are PBE0-D3(BJ) 11.1% on 14, r²SCAN-D4 15.0% on 14, B2GP-PLYP-D3(BJ) 5.4% on 14, CCSD(T) 1.2% on 14.", "On 16 measured thresholds of dissociative ionisation (of halomethanes, three hydrides and three carbonyls), ωB97M-V is off by a mean of 0.25 eV (2.1%), which passes the limit of 3% that was set beforehand, as do its trends. It had no case like this one, so this counts as unchecked.", "Vertical affinities and the other thresholds have no check of their own."], "check_of_the_search": "120 of these molecules, of up to 25 atoms, were drawn at random and calculated again from other starts, with twice the search. Of 63 main-group ones, 59 kept their ionisation energies and adiabatic affinity within 0.05 eV (about 0.5% of an ionisation energy), and in 1 a value changed by over 0.2 eV or only one search found the ion. Of 57 with a transition metal, 54 kept their ionisation energies and adiabatic affinity within 0.05 eV (about 0.5% of an ionisation energy), and in none a value changed by over 0.2 eV or only one search found the ion.", "check_in_a_second_code": "Psi4 1.11 repeated ωB97M-V's single points for 56 small molecules drawn at random, from its own first guess and with no search for the electronic state. Of 99 adiabatic ionisation energies and affinities, 88 agree within 0.02 eV (about 0.2% of an ionisation energy, or 1% of an affinity), and 9 differ by over 0.1 eV. In 8 of those Psi4's total energies are the higher, as they would be if it stopped in a higher state. The median difference is 0.3 meV. ", "ionisation": {"vertical_ionisation_energy": {"eV": {"ωB97M-V": 8.57, "PBE0-D3(BJ)": 8.41, "r²SCAN-D4": 8.33, "B2GP-PLYP-D3(BJ)": 8.59, "CCSD(T)": 8.69}, "agreement": "They agree on its sign, and span 0.36 eV (4% of ωB97M-V's).", "of_which_eV": {"spin–orbit": 0.0}}, "adiabatic_ionisation_energy": {"eV": {"ωB97M-V": 7.79, "PBE0-D3(BJ)": 7.66, "r²SCAN-D4": 7.6, "B2GP-PLYP-D3(BJ)": 7.8, "CCSD(T)": 7.89}, "agreement": "They agree on its sign, and span 0.29 eV (4% of ωB97M-V's).", "of_which_eV": {"zero-point": -0.01, "spin–orbit": 0.0}}, "the_ion's_relaxation_from_the_neutral's_structure_in_ωB97M-V_eV": -0.78, "the_orbital_that_is_emptied_in_ωB97M-V": {"percent_on": {"N 2p": 74, "La 5d": 10, "C 2p": 9}, "rms_radius_Å": 1.5, "without_that_electron_it_is_a": "doublet"}}, "attachment": {"vertical_electron_affinity": {"eV": {"ωB97M-V": 0.75, "PBE0-D3(BJ)": 0.91, "r²SCAN-D4": 0.95, "B2GP-PLYP-D3(BJ)": 0.87, "CCSD(T)": 0.92}, "agreement": "They agree on its sign, and span 0.20 eV (27% of ωB97M-V's).", "of_which_eV": {"spin–orbit": 0.0}}, "adiabatic_electron_affinity": {"eV": {"ωB97M-V": 0.87, "PBE0-D3(BJ)": 0.99, "r²SCAN-D4": 1.03, "B2GP-PLYP-D3(BJ)": 0.98, "CCSD(T)": 1.04}, "agreement": "They agree on its sign, and span 0.17 eV (20% of ωB97M-V's).", "of_which_eV": {"zero-point": 0.03, "spin–orbit": 0.01}}, "anion's_vertical_detachment_energy": {"eV": {"ωB97M-V": 0.97, "PBE0-D3(BJ)": 1.11, "r²SCAN-D4": 1.11, "B2GP-PLYP-D3(BJ)": 1.07, "CCSD(T)": 1.13}, "agreement": "They agree on its sign, and span 0.16 eV (16% of ωB97M-V's).", "of_which_eV": {"spin–orbit": 0.0}}, "the_ion's_relaxation_from_the_neutral's_structure_in_ωB97M-V_eV": -0.09, "the_extra_electron's_orbital_in_the_relaxed_anion_in_ωB97M-V": {"percent_on": {"La 6s": 41, "La 5d": 37, "beyond the free atoms' filled and partly filled shells": 20}, "rms_radius_Å": 2.6, "without_that_electron_it_is_a": "singlet"}}, "breaking": {"a_threshold_is": "The least energy that an electron has to bring, for two parts at rest in their lowest forms. An ion can appear later than that, since no barrier or rate of breaking is calculated, and attachment happens only at the molecule's resonances, which aren't calculated either. A negative threshold means that the step gives out energy. To break a bond into neutrals or an ion pair, an electron usually has to excite the molecule first, which can take several eV more than the energy given. Only the breaks that are listed were calculated, and another, such as one within a ligand or the loss of H2 or HX, may need less.", "breaks": [{"parts": [{"species": "LaCl(NHtBu)", "name": "(tert-butylamido)chlorolanthanum", "spins": {"LaCl(NHtBu)": "doublet", "LaCl(NHtBu)⁺": "singlet", "LaCl(NHtBu)⁻": "singlet"}, "in_ωB97M-V_eV": {"adiabatic ionisation energy": 4.99, "adiabatic electron affinity": 0.91}, "notes": ["LaCl(NHtBu) has 1 further La–C contact at a bonding distance (3.02 Å)."]}, {"species": "Cl", "name": "chlorine atom", "spins": {"Cl": "doublet", "Cl⁺": "triplet", "Cl⁻": "singlet"}, "in_ωB97M-V_eV": {"adiabatic ionisation energy": 12.99, "adiabatic electron affinity": 3.59}}], "thresholds": [{"bond dissociation energy at 0 K": "LaCl2(NHtBu) → LaCl(NHtBu) + Cl", "eV": {"ωB97M-V": 5.44, "PBE0-D3(BJ)": 5.27, "r²SCAN-D4": 5.28, "B2GP-PLYP-D3(BJ)": 5.33, "CCSD(T)": 5.28}, "agreement": "They agree on its sign, and span 0.17 eV (3% of ωB97M-V's).", "of_which_eV": {"zero-point": -0.03, "spin–orbit": -0.05}}, {"dissociative ionisation": "e⁻ + LaCl2(NHtBu) → LaCl(NHtBu)⁺ + Cl + 2 e⁻", "eV": {"ωB97M-V": 10.43, "PBE0-D3(BJ)": 10.34, "r²SCAN-D4": 10.37, "B2GP-PLYP-D3(BJ)": 10.41, "CCSD(T)": 10.38}, "agreement": "They agree on its sign, and span 0.09 eV (1% of ωB97M-V's).", "of_which_eV": {"zero-point": -0.01, "spin–orbit": -0.04}, "dissociation_energy_of_LaCl2(NHtBu)⁺_into_these_in_ωB97M-V_eV": 2.64}, {"dissociative ionisation": "e⁻ + LaCl2(NHtBu) → LaCl(NHtBu) + Cl⁺ + 2 e⁻", "eV": {"ωB97M-V": 18.42, "PBE0-D3(BJ)": 18.25, "r²SCAN-D4": 18.31, "B2GP-PLYP-D3(BJ)": 18.22, "CCSD(T)": 18.18}, "agreement": "They agree on its sign, and span 0.24 eV (1% of ωB97M-V's).", "of_which_eV": {"zero-point": -0.03, "spin–orbit": -0.02}, "dissociation_energy_of_LaCl2(NHtBu)⁺_into_these_in_ωB97M-V_eV": 10.63}, {"dissociative attachment": "e⁻ + LaCl2(NHtBu) → LaCl(NHtBu)⁻ + Cl", "eV": {"ωB97M-V": 4.52, "PBE0-D3(BJ)": 4.47, "r²SCAN-D4": 4.45, "B2GP-PLYP-D3(BJ)": 4.42, "CCSD(T)": 4.19}, "agreement": "They agree on its sign, and span 0.33 eV (7% of ωB97M-V's).", "of_which_eV": {"zero-point": -0.05, "spin–orbit": -0.06}, "dissociation_energy_of_LaCl2(NHtBu)⁻_into_these_in_ωB97M-V_eV": 5.39}, {"dissociative attachment": "e⁻ + LaCl2(NHtBu) → LaCl(NHtBu) + Cl⁻", "eV": {"ωB97M-V": 1.85, "PBE0-D3(BJ)": 1.75, "r²SCAN-D4": 1.71, "B2GP-PLYP-D3(BJ)": 1.82, "CCSD(T)": 1.76}, "agreement": "They agree on its sign, and span 0.14 eV (8% of ωB97M-V's).", "of_which_eV": {"zero-point": -0.03, "spin–orbit": -0.01}, "dissociation_energy_of_LaCl2(NHtBu)⁻_into_these_in_ωB97M-V_eV": 2.72}, {"ion pair": "e⁻ + LaCl2(NHtBu) → LaCl(NHtBu)⁺ + Cl⁻ + e⁻", "eV": {"ωB97M-V": 6.84, "PBE0-D3(BJ)": 6.82, "r²SCAN-D4": 6.8, "B2GP-PLYP-D3(BJ)": 6.9, "CCSD(T)": 6.86}, "agreement": "They agree on its sign, and span 0.10 eV (1% of ωB97M-V's).", "of_which_eV": {"zero-point": -0.01, "spin–orbit": 0.0}}]}, {"parts": [{"species": "LaCl2", "name": "lanthanum dichloride", "spins": {"LaCl2": "doublet", "LaCl2⁺": "singlet", "LaCl2⁻": "singlet"}, "in_ωB97M-V_eV": {"adiabatic ionisation energy": 5.86, "adiabatic electron affinity": 1.28}}, {"species": "NHtBu", "name": "tert-butylaminyl radical", "spins": {"NHtBu": "doublet", "NHtBu⁺": "singlet", "NHtBu⁻": "singlet"}, "in_ωB97M-V_eV": {"adiabatic ionisation energy, to NHtBu⁺ (rearranged)": 4.91, "adiabatic electron affinity": 0.74}, "notes": ["NHtBu⁺ has 1 stretched or broken C–C bond (2.46 Å) and 1 new C–N contact at a bonding distance (1.47 Å).", "In the search's def2-SVP, the lowest form with the neutral's bonds is a triplet 4.4 eV higher, which may not be a minimum."]}], "thresholds": [{"bond dissociation energy at 0 K": "LaCl2(NHtBu) → LaCl2 + NHtBu", "eV": {"ωB97M-V": 4.09, "PBE0-D3(BJ)": 3.88, "r²SCAN-D4": 3.77, "B2GP-PLYP-D3(BJ)": 4.02, "CCSD(T)": 4.09}, "agreement": "They agree on its sign, and span 0.32 eV (8% of ωB97M-V's).", "of_which_eV": {"zero-point": -0.08, "spin–orbit": -0.01}}, {"dissociative ionisation": "e⁻ + LaCl2(NHtBu) → LaCl2⁺ + NHtBu + 2 e⁻", "eV": {"ωB97M-V": 9.95, "PBE0-D3(BJ)": 9.81, "r²SCAN-D4": 9.7, "B2GP-PLYP-D3(BJ)": 9.97, "CCSD(T)": 10.02}, "agreement": "They agree on its sign, and span 0.32 eV (3% of ωB97M-V's).", "of_which_eV": {"zero-point": -0.08, "spin–orbit": -0.01}, "dissociation_energy_of_LaCl2(NHtBu)⁺_into_these_in_ωB97M-V_eV": 2.16}, {"dissociative ionisation": "e⁻ + LaCl2(NHtBu) → LaCl2 + NHtBu⁺ (rearranged) + 2 e⁻", "eV": {"ωB97M-V": 9.0, "PBE0-D3(BJ)": 8.82, "r²SCAN-D4": 8.81, "B2GP-PLYP-D3(BJ)": 8.93, "CCSD(T)": 9.12}, "agreement": "They agree on its sign, and span 0.31 eV (3% of ωB97M-V's).", "of_which_eV": {"zero-point": 0.03, "spin–orbit": -0.01}, "dissociation_energy_of_LaCl2(NHtBu)⁺_into_these_in_ωB97M-V_eV": 1.21}, {"dissociative attachment": "e⁻ + LaCl2(NHtBu) → LaCl2⁻ + NHtBu", "eV": {"ωB97M-V": 2.81, "PBE0-D3(BJ)": 2.76, "r²SCAN-D4": 2.58, "B2GP-PLYP-D3(BJ)": 2.75, "CCSD(T)": 2.63}, "agreement": "They agree on its sign, and span 0.23 eV (8% of ωB97M-V's).", "of_which_eV": {"zero-point": -0.09, "spin–orbit": -0.02}, "dissociation_energy_of_LaCl2(NHtBu)⁻_into_these_in_ωB97M-V_eV": 3.67}, {"dissociative attachment": "e⁻ + LaCl2(NHtBu) → LaCl2 + NHtBu⁻", "eV": {"ωB97M-V": 3.36, "PBE0-D3(BJ)": 3.27, "r²SCAN-D4": 3.14, "B2GP-PLYP-D3(BJ)": 3.29, "CCSD(T)": 3.27}, "agreement": "They agree on its sign, and span 0.22 eV (7% of ωB97M-V's).", "of_which_eV": {"zero-point": -0.14, "spin–orbit": -0.01}, "dissociation_energy_of_LaCl2(NHtBu)⁻_into_these_in_ωB97M-V_eV": 4.22}, {"ion pair": "e⁻ + LaCl2(NHtBu) → LaCl2⁻ + NHtBu⁺ (rearranged) + e⁻", "eV": {"ωB97M-V": 7.72, "PBE0-D3(BJ)": 7.7, "r²SCAN-D4": 7.62, "B2GP-PLYP-D3(BJ)": 7.67, "CCSD(T)": 7.67}, "agreement": "They agree on its sign, and span 0.10 eV (1% of ωB97M-V's).", "of_which_eV": {"zero-point": 0.02, "spin–orbit": -0.02}}]}], "notes": ["In ωB97M-V the lowest dissociative ionisation here is e⁻ + LaCl2(NHtBu) → LaCl2 + NHtBu⁺ (rearranged) + 2 e⁻, at 9.00 eV. It's the lowest in the other methods too.", "Of the thresholds given, the lowest whose ion keeps its own bonds is e⁻ + LaCl2(NHtBu) → LaCl2⁺ + NHtBu + 2 e⁻, at 9.95 eV.", "In ωB97M-V the lowest dissociative attachment here is e⁻ + LaCl2(NHtBu) → LaCl(NHtBu) + Cl⁻, at 1.85 eV. It's the lowest in the other methods too."]}, "structures": [{"species": "LaCl2(NHtBu)", "spin": "singlet", "in_ωB97X-D3(BJ)": {"parts": [{"part": "La", "count": 1, "Hirshfeld_charge_e": 0.89}, {"part": "Cl", "count": 1, "distances_Å": {"La–Cl": 2.62}, "Hirshfeld_charge_e": -0.36}, {"part": "Cl", "count": 1, "distances_Å": {"La–Cl": 2.64}, "Hirshfeld_charge_e": -0.37}, {"part": "NHtBu", "count": 1, "distances_Å": {"La–N": 2.259}, "Hirshfeld_charge_e": -0.17}], "angles_degrees": {"Cl–La–Cl": [122], "Cl–La–N": [111, 123]}, "zero_point_energy_eV": 3.798, "atoms_Å": "La 0.000 0.000 0.000; Cl -2.434 -0.662 -0.707; Cl 0.920 -0.470 2.429; C 3.025 1.882 -2.563; C 2.761 0.610 -1.743; C 3.638 -0.536 -2.269; C 3.092 0.876 -0.269; N 1.342 0.249 -1.800; H 4.086 2.177 -2.522; H 2.415 2.718 -2.186; H 2.759 1.719 -3.620; H 3.390 -0.757 -3.320; H 3.468 -1.451 -1.681; H 4.710 -0.283 -2.219; H 2.945 -0.023 0.354; H 2.468 1.694 0.140; H 4.139 1.187 -0.133; H 1.052 0.110 -2.764"}}, {"species": "LaCl2(NHtBu)⁺", "spin": "doublet", "⟨S²⟩_in_ωB97M-V": 0.75, "starts_relaxed": {"by the learned potential": 26, "by DFT": 3}, "in_ωB97X-D3(BJ)": {"parts": [{"part": "La", "count": 1, "Hirshfeld_charge_e": 1.04, "Hirshfeld_spin": 0.03}, {"part": "Cl", "count": 2, "distances_Å": {"La–Cl": 2.542}, "Hirshfeld_charge_e": -0.26, "Hirshfeld_spin": 0.0}, {"part": "NHtBu", "count": 1, "distances_Å": {"La–N": 2.576}, "Hirshfeld_charge_e": 0.48, "Hirshfeld_spin": 0.96}], "angles_degrees": {"Cl–La–Cl": [118], "Cl–La–N": [112, 113]}, "zero_point_energy_eV": 3.791, "atoms_Å": "La 0.000 0.000 0.000; Cl 2.078 0.993 -1.077; Cl 0.199 -0.899 2.369; C 0.858 -2.670 -1.007; C -0.465 -2.829 -1.768; C -0.220 -2.967 -3.285; C -1.268 -4.036 -1.237; N -1.257 -1.633 -1.546; H 1.505 -3.548 -1.145; H 0.703 -2.607 0.089; H 1.457 -1.819 -1.388; H 0.326 -2.099 -3.684; H 0.385 -3.868 -3.467; H -1.169 -3.076 -3.832; H -0.675 -4.950 -1.389; H -1.479 -3.936 -0.161; H -2.218 -4.149 -1.780; H -2.146 -1.701 -2.046"}}, {"species": "LaCl2(NHtBu)⁻", "spin": "doublet", "⟨S²⟩_in_ωB97M-V": 0.75, "starts_relaxed": {"by the learned potential": 26, "by DFT": 2}, "in_ωB97X-D3(BJ)": {"parts": [{"part": "La", "count": 1, "Hirshfeld_charge_e": 0.23, "Hirshfeld_spin": 0.91}, {"part": "Cl", "count": 1, "distances_Å": {"La–Cl": 2.684}, "Hirshfeld_charge_e": -0.43, "Hirshfeld_spin": 0.01}, {"part": "Cl", "count": 1, "distances_Å": {"La–Cl": 2.704}, "Hirshfeld_charge_e": -0.43, "Hirshfeld_spin": 0.01}, {"part": "NHtBu", "count": 1, "distances_Å": {"La–N": 2.317}, "Hirshfeld_charge_e": -0.37, "Hirshfeld_spin": 0.07}], "angles_degrees": {"Cl–La–Cl": [115], "Cl–La–N": [106, 113]}, "zero_point_energy_eV": 3.772, "atoms_Å": "La 0.000 0.000 0.000; Cl -2.384 -0.894 -0.851; Cl 1.105 -1.394 2.037; C 3.100 1.600 -2.755; C 2.788 0.397 -1.845; C 3.639 -0.808 -2.290; C 3.147 0.755 -0.395; N 1.367 0.077 -1.869; H 4.172 1.866 -2.736; H 2.511 2.473 -2.434; H 2.823 1.370 -3.798; H 3.381 -1.096 -3.324; H 3.435 -1.672 -1.638; H 4.721 -0.587 -2.257; H 2.978 -0.101 0.281; H 2.537 1.610 -0.046; H 4.205 1.049 -0.292; H 1.072 -0.151 -2.814"}}], "run_times": ["ωB97X-D3(BJ) relaxations of a neutral species, with its vibrations, and its single points in four functionals and with spin–orbit coupling, and its ions at that structure, its Hartree–Fock orbitals and its dipole in small fields, in PySCF, 3 runs (17 to 18 atoms): 811 to 1,360 s each on 8 vCPUs (AMD EPYC).", "CCSD(T) in a quadruple-zeta basis, in PySCF, 10 runs (17 to 18 atoms): 672 to 18,804 s each on 32 vCPUs (AMD EPYC, Intel Xeon).", "CCSD(T) in a quadruple-zeta basis, in PySCF, with no result as it ran out of memory, 2 runs: 6,407 to 7,196 s each on 32 vCPUs (AMD EPYC).", "CCSD(T) in a quadruple-zeta basis, in PySCF, 2 runs (18 atoms): 14,773 to 14,863 s each on 60 vCPUs (Intel Xeon).", "search over the ions' shapes, conformers and spins, with the learned potential OrbMol-v2, 4 runs (3 to 18 atoms): 16 to 97 s each on 4 vCPUs (AMD EPYC, Intel Xeon).", "ωB97X-D3(BJ) relaxations of a cation, with its vibrations, and its single points in four functionals and with spin–orbit coupling, in PySCF, 2 runs (17 to 18 atoms): 851 to 1,828 s each on 8 vCPUs (AMD EPYC, Intel Xeon).", "ωB97X-D3(BJ) relaxations of an anion, with its vibrations, and its single points in four functionals and with spin–orbit coupling, in PySCF, 2 runs (17 to 18 atoms): 1,246 to 3,090 s each on 8 vCPUs (AMD EPYC).", "search over shapes, conformers and spins, with the learned potential OrbMol-v2 (17 atoms): 42 s on 4 vCPUs (AMD EPYC).", "ωB97X-D3(BJ) relaxations of a neutral species, with its vibrations, and its single points in four functionals and with spin–orbit coupling, and its ions at that structure, its Hartree–Fock orbitals and its dipole in small fields, in PySCF, 3 runs (1 to 15 atoms): 20 to 925 s each on 4 vCPUs (AMD EPYC).", "CCSD(T) in a quadruple-zeta basis, in PySCF, 3 runs (1 atoms): 6 to 10 s each on 4 vCPUs (AMD EPYC).", "ωB97X-D3(BJ) relaxations of a cation, with its vibrations, and its single points in four functionals and with spin–orbit coupling, in PySCF, 3 runs (1 to 15 atoms): 14 to 662 s each on 4 vCPUs (AMD EPYC).", "ωB97X-D3(BJ) relaxations of an anion, with its vibrations, and its single points in four functionals and with spin–orbit coupling, in PySCF, 3 runs (1 to 15 atoms): 13 to 654 s each on 4 vCPUs (AMD EPYC).", "CCSD(T) in a quadruple-zeta basis, in PySCF, 9 runs (3 to 15 atoms): 60 to 1,075 s each on 8 vCPUs (AMD EPYC)."]}